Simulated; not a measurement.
{"formula": "Nb2Se2IBr", "space_group": "Imm2", "property": "Bader charges", "method": {"name": "r²SCAN+rVV10, with Bader's analysis of the density", "program": "our DFT code", "known_error": "In our tests on over 100 crystals, our DFT code's and VASP's mean charges of an element differed by 0.01 e in the median, and by about 0.3 e at most, in perchlorates, where our DFT code's match a calculation with all the electrons."}, "notes": ["Sites are numbered by element in the order of the structure's list, and are given only where an element's atoms differ by 0.05 e or more.", "A Bader charge is not an oxidation state: in a salt it's usually smaller, and in an alloy it also counts how the atoms share the space.", "Our own script averages the atoms' charges, and gives any maximum of the density on a bond between two like atoms of a non-metal or metalloid to those atoms.", "The values leave out spin–orbit coupling."], "caution": "The crystal's structure or ground state is in some doubt; see the notes after the results.", "structure": {"cell": {"a": 7.669, "b": 7.457, "c": 10.489}, "sites": [["Nb", "4c", 0.2173, 0, 0], ["Nb", "4d", 0, 0.1853, 0.1912], ["Se", "4c", 0.2744, 0, 0.2347], ["Se", "4d", 0, 0.2458, 0.9533], ["I", "4c", 0.2565, 0, 0.7133], ["Br", "4d", 0, 0.2614, 0.4641]], "relaxed_in": "r²SCAN+rVV10", "starting_structure": "a calculated one, made by putting other elements into a structure from the Materials Project or the Crystallography Open Database and relaxing it with the learned potential PET-OMat"}, "values": {"mean_charges_e": {"Nb": 1.34, "Se": -0.78, "I": -0.49, "Br": -0.62}, "charges_of_unlike_sites_e": {"Nb1": 1.43, "Nb2": 1.25}, "mean_basin_volumes_Å3": {"Nb": 14.7, "Se": 27.5, "I": 35.7, "Br": 29.8}}, "ground_state": {"method": "r²SCAN+rVV10", "program": "our DFT code", "energy_above_hull_meV_per_atom": 6, "magnetic_order": "none", "kind_of_order_is_decided_in_this_method": false}, "notes_on_the_results": {"notes": ["The remaining notes are on the crystal's structure and ground state.", "A rougher run with a net moment of 2 μB held in the primitive cell lay 14.9 meV per atom lower, so a state with moments probably lies lower.", "In r²SCAN+rVV10, a gap as narrow as this crystal's is often half the real one, or less."]}, "run_times": {"this_property": ["Our DFT code, r²SCAN+rVV10 single point with Bader charges (12 atoms, 128 k-points): 74 s on 4 vCPUs (Intel Xeon)."]}}